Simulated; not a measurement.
{"formula": "Ca3Ga3TaSi2O14", "space_group": "P321", "property": "the elastic constants, and the bulk, shear and Young's moduli", "method": {"name": "small strains, starting from the crystal as relaxed in LDA", "program": "our DFT code", "run_in": "LDA", "as_run": ["Our DFT code strained the relaxed crystal, in LDA."], "in_general": "The cell is strained slightly along each independent direction, its atoms are relaxed, and the elastic constants are read from the stresses, in the ground state's own method and magnetic order. The moduli are Hill's means for a dense polycrystal at 0 K. They say how a perfect crystal gives at first, and nothing of when it yields or breaks. Our DFT code, VASP or ABINIT gives the forces and stresses, and our own scripts fit the constants to them. Outside our DFT code they also relax the atoms, and they correct VASP's stress for its cutoff."}, "notes": ["Our DFT code strained the relaxed crystal, in LDA."], "values": {"bulk_modulus_in_GPa": 119, "shear_modulus_in_GPa": 37, "Young's_modulus_in_GPa": 101}, "structure": {"cell": {"a": 7.982, "c": 4.92}, "sites": [["Ca", "3e", 0.4243, 0, 0], ["Ga", "3f", 0.747, 0, 0.5], ["Ta", "1a", 0, 0, 0], ["Si", "2d", "1/3", "2/3", 0.5522], ["O", "2d", "1/3", "2/3", 0.228], ["O", "6g", 0.0799, 0.2258, 0.2381], ["O", "6g", 0.1539, 0.6791, 0.695]], "relaxed_in": "LDA", "starting_structure": "a measured one from the Crystallography Open Database"}, "notes_on_the_results": {"notes": ["Elastic constants in GPa (atoms relaxed under strains of about 1%, x along a and y in the plane of a and b): C₁₁ = 163, C₁₂ = 86.2, C₁₃ = 88.1, C₃₃ = 239, C₄₄ = 27.9, C₁₄ = 0.4.", "A polycrystal, by Hill's mean: bulk modulus 119 GPa, shear modulus 37.3 GPa, Young's modulus 101 GPa, Poisson's ratio 0.36."]}, "run_times": {"this_calculation": ["Our DFT code, LDA relaxation in a fixed cell for the elastic constants, 4 runs (23 atoms, 72 k-points): from 29 s (8 steps) to 90 s (10 steps) on 16 vCPUs, summing to 3.7 min.", "Our DFT code, LDA relaxation in a fixed cell for the elastic constants (23 atoms, 72 k-points, 3 steps): 35 s on 4 vCPUs (Intel Xeon).", "Together these used 62 vCPU-minutes."]}}